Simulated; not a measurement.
{"series": "Crystals of M(C6H10NO)2(NEt2)2 (C6H10NO is CN=C(C)C=C(C)[O-]; NEt2 is CC[N-]CC)", "what_changes": "the metal M, or the crystal's form", "about": "These values are gathered from the members' own records, and the series may have further members that aren't given here. A pair of members is compared in the methods that have both. The methods disagree on it if two put it in opposite orders, each by more than any stated margin, and it's otherwise too close to tell if one is within that margin. Signs are counted likewise. A percentage is null where the mean size is within the margin. Agreement between methods doesn't show that they're right.", "quantities": [{"quantity": "the static energy of sublimation, in kJ/mol", "methods_and_checks": ["Plane-wave PAW DFT in VASP 6.6.1, at 520 eV, without spin–orbit coupling. rev-vdW-DF2 relaxed the crystal, with its cell and in its starting symmetry unless a mode at Γ proved clearly unstable, and the free molecule. r²SCAN-D4, r²SCAN+rVV10 and, in all but the dearest crystals, PBE0-D4 are single points on those structures. The compound is taken to stay this crystal and to evaporate whole: melting, other crystal forms, the loss of a ligand and decomposition weren't calculated, so a value doesn't show that it can be sublimed. In a check against measurements, rev-vdW-DF2 met our marks for enthalpies and temperatures, but missed our mark for changes between like compounds. They're mostly halides, carbonyls, cyclopentadienyls and β-diketonates, with no amide or alkoxide. Some vibrations, single points and gases' shapes were redone after its first scores. On 69 measured crystals the enthalpy's mean error was 13% in rev-vdW-DF2, 13% in r²SCAN-D4, 19% in r²SCAN+rVV10 and 11% in PBE0-D4, with biases of +8%, +3%, +17% and +3%. Part of that is the measurements', as two of one compound differ by 13% on average, in the 39 that have several. In rev-vdW-DF2 the change between 92 like pairs was off by 14 kJ/mol (81% of its mean size), with the right sign in 40 of the 53 changes of 10 kJ/mol or more. On 29, the kelvins at which a measured pressure is reached were off by 8%, 12%, 8% and 12%, in that order of methods, and the pressures by a mean 1.0, 1.6, 1.0 and 1.7 powers of ten. For the 16 metal-organics, hypothetical packings included, log10 of the calculated pressure over the measured one averaged +1.2, +1.9, +0.1 and +2.4, and 9 M(acac)3's entropies of sublimation were 12 to 20% too high, which r²SCAN+rVV10's high enthalpies offset. Hypothetical packings were off by 24% in 25 enthalpies and 15% in 6 temperatures, in rev-vdW-DF2. The worst temperature, ZrBr4's, was off by -44%."], "members": [{"member": "Zr(C6H10NO)2(NEt2)2 in C2/c, COD 4312383", "rev-vdW-DF2": 134.1, "r²SCAN-D4": 119.4, "r²SCAN+rVV10": 139.6, "PBE0-D4": 110.9}, {"member": "Hf(C6H10NO)2(NEt2)2 in C2/c, hypothetical, packed as its analogue in COD 4312383", "rev-vdW-DF2": 134.9, "r²SCAN-D4": 119.8, "r²SCAN+rVV10": 140.4, "PBE0-D4": 111.3}], "agreement": {"margin": 2.0, "all methods": {"on_each_member's_sign": {"agree": 2, "disagree": 0}, "on_each_pair's_order": {"agree": 0, "disagree": 0, "too_close_to_tell": 1}}, "r²SCAN-D4 against rev-vdW-DF2": {"on_each_member's_sign": {"agree": 2, "disagree": 0}, "on_each_pair's_order": {"agree": 0, "disagree": 0, "too_close_to_tell": 1}, "mean_difference": -14.9, "mean_absolute_difference_as_percent_of_the_mean_size": 11.1, "mean_absolute_difference_in_changes_between_members_as_percent_of_their_mean_size": null}, "r²SCAN+rVV10 against rev-vdW-DF2": {"on_each_member's_sign": {"agree": 2, "disagree": 0}, "on_each_pair's_order": {"agree": 0, "disagree": 0, "too_close_to_tell": 1}, "mean_difference": 5.5, "mean_absolute_difference_as_percent_of_the_mean_size": 4.1, "mean_absolute_difference_in_changes_between_members_as_percent_of_their_mean_size": null}, "PBE0-D4 against rev-vdW-DF2": {"on_each_member's_sign": {"agree": 2, "disagree": 0}, "on_each_pair's_order": {"agree": 0, "disagree": 0, "too_close_to_tell": 1}, "mean_difference": -23.4, "mean_absolute_difference_as_percent_of_the_mean_size": 17.4, "mean_absolute_difference_in_changes_between_members_as_percent_of_their_mean_size": null}}}, {"quantity": "the temperature at which the crystal's vapour pressure is 133 Pa, in K", "methods_and_checks": ["Plane-wave PAW DFT in VASP 6.6.1, at 520 eV, without spin–orbit coupling. rev-vdW-DF2 relaxed the crystal, with its cell and in its starting symmetry unless a mode at Γ proved clearly unstable, and the free molecule. r²SCAN-D4, r²SCAN+rVV10 and, in all but the dearest crystals, PBE0-D4 are single points on those structures. The compound is taken to stay this crystal and to evaporate whole: melting, other crystal forms, the loss of a ligand and decomposition weren't calculated, so a value doesn't show that it can be sublimed. Every method shares rev-vdW-DF2's harmonic vibrations. The crystal has no thermal expansion or disorder, which overstates the entropy of sublimation and the pressure. The gas is ideal, with one conformer and any mirror image. Above its melting point the real pressure is the liquid's, which is lower. In a check against measurements, rev-vdW-DF2 met our marks for enthalpies and temperatures, but missed our mark for changes between like compounds. They're mostly halides, carbonyls, cyclopentadienyls and β-diketonates, with no amide or alkoxide. Some vibrations, single points and gases' shapes were redone after its first scores. On 69 measured crystals the enthalpy's mean error was 13% in rev-vdW-DF2, 13% in r²SCAN-D4, 19% in r²SCAN+rVV10 and 11% in PBE0-D4, with biases of +8%, +3%, +17% and +3%. Part of that is the measurements', as two of one compound differ by 13% on average, in the 39 that have several. In rev-vdW-DF2 the change between 92 like pairs was off by 14 kJ/mol (81% of its mean size), with the right sign in 40 of the 53 changes of 10 kJ/mol or more. On 29, the kelvins at which a measured pressure is reached were off by 8%, 12%, 8% and 12%, in that order of methods, and the pressures by a mean 1.0, 1.6, 1.0 and 1.7 powers of ten. For the 16 metal-organics, hypothetical packings included, log10 of the calculated pressure over the measured one averaged +1.2, +1.9, +0.1 and +2.4, and 9 M(acac)3's entropies of sublimation were 12 to 20% too high, which r²SCAN+rVV10's high enthalpies offset. Hypothetical packings were off by 24% in 25 enthalpies and 15% in 6 temperatures, in rev-vdW-DF2. The worst temperature, ZrBr4's, was off by -44%."], "members": [{"member": "Zr(C6H10NO)2(NEt2)2 in C2/c, COD 4312383", "rev-vdW-DF2": 411.0, "r²SCAN-D4": 365.0, "r²SCAN+rVV10": 429.0, "PBE0-D4": 338.0}, {"member": "Hf(C6H10NO)2(NEt2)2 in C2/c, hypothetical, packed as its analogue in COD 4312383", "rev-vdW-DF2": 421.0, "r²SCAN-D4": 373.0, "r²SCAN+rVV10": 439.0, "PBE0-D4": 345.0}], "agreement": {"margin": 5.0, "all methods": {"on_each_member's_sign": {"agree": 2, "disagree": 0}, "on_each_pair's_order": {"agree": 1, "disagree": 0}}, "r²SCAN-D4 against rev-vdW-DF2": {"on_each_member's_sign": {"agree": 2, "disagree": 0}, "on_each_pair's_order": {"agree": 1, "disagree": 0}, "mean_difference": -47.0, "mean_absolute_difference_as_percent_of_the_mean_size": 11.3, "mean_absolute_difference_in_changes_between_members_as_percent_of_their_mean_size": 20.0}, "r²SCAN+rVV10 against rev-vdW-DF2": {"on_each_member's_sign": {"agree": 2, "disagree": 0}, "on_each_pair's_order": {"agree": 1, "disagree": 0}, "mean_difference": 18.0, "mean_absolute_difference_as_percent_of_the_mean_size": 4.3, "mean_absolute_difference_in_changes_between_members_as_percent_of_their_mean_size": 0.0}, "PBE0-D4 against rev-vdW-DF2": {"on_each_member's_sign": {"agree": 2, "disagree": 0}, "on_each_pair's_order": {"agree": 1, "disagree": 0}, "mean_difference": -74.5, "mean_absolute_difference_as_percent_of_the_mean_size": 17.9, "mean_absolute_difference_in_changes_between_members_as_percent_of_their_mean_size": 30.0}}}]}